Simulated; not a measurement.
{"formula": "Cs2IrOCl5", "space_group": "Cmcm", "property": "magnetic ground state among collinear orders", "method": {"name": "r²SCAN+rVV10", "program": "The DFT code, and the DFT code for spin–orbit coupling, in r²SCAN's locally collinear form", "known_error": "On insulators without a U in our tests, it told rightly whether a magnet has a net moment or is an antiferromagnet in 124 of 135, missed measured ordered moments by 0.4 μB on average, and gave an order to 9 of 22 that really have none. Its competing phases and elements may have used one too. Put on one zero, their energies agreed within 0.13 meV per atom in nine of ten, but about one magnetic run in fifty ended in another state."}, "notes": ["The moments are spins alone, and a site's is that within a sphere whose radius is about 0.4 of its atom's shortest bond. That holds only a third to three quarters of a 4d or 5d ion's spin.", "A label such as Cl1 counts that element's sites, in the structure's order.", "The values with spin–orbit coupling rest on a further run, with no atom moved and the spins started along c. All the others leave it out.", "Without a U, the gap in r²SCAN+rVV10 of a compound with moments on an open d shell can be several times too narrow.", "The magnetic orders were compared without spin–orbit coupling, which is strong on Ir, and can change which is lowest."], "caution": "Some of these results are doubtful; see the notes after them.", "values": {"magnetic_order": "antiferromagnetic", "kind_of_order_is_decided_in_this_method": true, "net_moment_μB_per_formula_unit": 0.0, "site_moments_μB": {"Ir": [0.54, -0.54], "O": [0.79, -0.79], "Cl1": [0.04, -0.04]}, "with_spin_orbit": {"sizes_of_spin_moments_μB": {"Ir": 0.53, "O": 0.77}}, "without_it_on_the_same_k_points": {"sizes_of_spin_moments_μB": {"Ir": 0.55, "O": 0.79}}, "list_of_orders": [{"order": "the ground state's order (spins opposed in all of the Ir–Ir pairs at 5.58 Å, all at 7.09 Å and half at 7.17 Å)", "energy_meV_per_magnetic_atom": -3.4}, {"order": "spins opposed in all of the Ir–Ir pairs at 5.58 Å, none at 7.09 Å and none at 7.17 Å", "energy_meV_per_magnetic_atom": -3.2}, {"order": "spins opposed in all of the Ir–Ir pairs at 5.58 Å, none at 7.09 Å and all at 7.17 Å", "energy_meV_per_magnetic_atom": -2.8}, {"order": "spins opposed in half of the Ir–Ir pairs at 5.58 Å, all at 7.09 Å and half at 7.17 Å", "energy_meV_per_magnetic_atom": -1.8}, {"order": "parallel spins", "energy_meV_per_magnetic_atom": 0}]}, "structure": {"cell": {"a": 7.086, "b": 16.304, "c": 8.526}, "sites": [["Cs", "4c", 0, 0.0316, 0.25], ["Cs", "4c", 0, 0.7255, 0.25], ["Ir", "4c", 0, 0.3896, 0.25], ["O", "4c", 0, 0.4987, 0.25], ["Cl", "4c", 0, 0.2419, 0.25], ["Cl", "16h", 0.2351, 0.3832, 0.0554]], "relaxed_in": "r²SCAN+rVV10", "starting_structure": "a calculated one from the Materials Project"}, "ground_state": {"method": "r²SCAN+rVV10", "program": "The DFT code, and the DFT code for spin–orbit coupling, in r²SCAN's locally collinear form", "energy_above_hull_meV_per_atom": 34}, "notes_on_the_results": {"notes": ["By their coarse meshes of k-points, the list's energies can be several meV off.", "Spins are opposed in all of the Ir–Ir pairs at 5.58 Å and in all at 7.09 Å. The spins form (110) layers 1.4 to 5.1 Å apart, two up and two down.", "This is the lowest state found from 14 collinear starts. The list's distances and energies, per Ir, are from rougher runs with fewer k-points, on the structure relaxed from parallel spins. With the full k-points, and relaxed only where that promised a gain, this state lies 3.4 meV per Ir below parallel spins. Relaxing this order promised next to no gain, so its structure is the one to which the parallel start relaxed. The list leaves out further states, from −1.4 up.", "By the formula's charges, its Ir has four 5d electrons, and in an octahedron spin–orbit coupling usually leaves such an ion with no moment (J = 0). So the real crystal may well have no moments on Ir, and no order of them. In our tests K₂OsBr₆ and Ba₂YIrO₆ kept their moments even with the coupling, though both are really non-magnetic (Warzanowski et al., doi:10.1103/PhysRevB.108.125120, 2023; and Hammerath et al., arXiv:1707.06027, 2017).", "The two runs' gaps are 1.55 eV with the coupling and 1.64 eV without it, and the gap that is given adds that change to the ground state's own.", "With spin–orbit coupling, Ir's spin density can point many ways within each atom, and r²SCAN has no unique form for that. The run with it takes the locally collinear form, which follows the spin's direction at each point. The gap and Ir's spin can depend strongly on that choice, and on the code. The projected form, which is the DFT code's default and takes only the spin along one axis, tends to give narrower gaps, and the multicollinear form wider ones. None is known to be the most accurate.", "The integral of the spin density's size, whatever its direction, is 2.09 μB per formula unit with the coupling and 2.14 without it."]}}